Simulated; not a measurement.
{"formula": "Y6Ni2N", "space_group": "P2_1/c", "property": "electric field gradients and quadrupole couplings", "method": {"name": "r²SCAN", "program": "our DFT code", "known_error": "In our tests on 74 crystals, 83 quadrupole couplings of various elements lay typically 10% from the measured ones, and within 25% four times in five, though small ones can be far off."}, "notes": ["The gradients are for atoms at rest. Vzz is the tensor's principal value of largest size. A coupling is the size of eQVzz/h, for the isotope's tabulated quadrupole moment Q (Stone, IAEA, INDC(NDS)-0833, 2021). A site's number counts its element's sites in the structure's order.", "The gradient at Ni is less sure than the known error says. In our repeats of gradients over 0.3 × 10²¹ V/m² that passed our other checks, our DFT code's and VASP's sizes differed by over a quarter at 17 of 48 sites of Ni and 12 of 44 of Ir, against 4% of all others."], "caution": "Some of these results are doubtful; see the notes after them.", "structure": {"cell": {"a": 6.377, "b": 6.8, "c": 11.407, "beta": 122.84}, "sites": [["Y", "4e", 0.1145, 0.0411, 0.2388], ["Y", "4e", 0.2441, 0.6955, 0.0654], ["Y", "4e", 0.3688, 0.1811, 0.0608], ["Ni", "4e", 0.2966, 0.0888, 0.7587], ["N", "2a", 0, 0, 0]], "relaxed_in": "r²SCAN", "starting_structure": "a calculated one from the Alexandria database"}, "values": {"sites": {"Y1": {"Vzz_1e21_V_per_m2": -6.99, "asymmetry": 0.85}, "Y2": {"Vzz_1e21_V_per_m2": 6.72, "asymmetry": 0.82}, "Y3": {"Vzz_1e21_V_per_m2": 7.59, "asymmetry": 0.65}, "Ni": {"Vzz_1e21_V_per_m2": 4.83, "asymmetry": 0.73, "isotope": "61Ni", "quadrupole_coupling_size_MHz": 18.9, "highest_NQR_line_MHz": 10.3}, "N": {"Vzz_1e21_V_per_m2": -0.64, "asymmetry": 0.27, "Vzz_axis": "at 17° to its shortest bond (to Y)", "isotope": "14N", "quadrupole_coupling_size_MHz": 0.317, "highest_NQR_line_MHz": 0.259}}}, "ground_state": {"method": "r²SCAN", "program": "our DFT code", "energy_above_hull_meV_per_atom": 28, "magnetic_order": "none"}, "notes_on_the_results": {"notes": ["By Löwdin's projections, N's p orbital along the axis of Vzz holds 1.44 electrons, and the two across it 1.42 each on average. These counts move charge from anions to cations, so they compare only between sites with like neighbours, and to about 0.03 electron. In our tests an imbalance of under 0.2 electron followed the gradient poorly.", "At Y1, Y2, Y3 and Ni, a coarser mesh of k-points may change the gradient by up to a quarter, or by 0.04 × 10²¹ V/m² where it is small.", "Where the asymmetry is near 1, Vzz's sign and axis say little."]}, "run_times": {"this_property": ["Our DFT code, r²SCAN single point with electric field gradients, 2 runs (18 atoms): 23 s (240 k-points) and 38 s (480 k-points) on 16 vCPUs (AMD EPYC).", "Our DFT code, r²SCAN single point (18 atoms, 240 k-points): 35 s on 16 vCPUs (AMD EPYC).", "Together these used 26 vCPU-minutes."]}}